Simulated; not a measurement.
{"material": "amorphous Ni₅₀W₃₈B₁₂", "nominal_atomic_percent": {"B": 12.0, "Ni": 50.0, "W": 38.0}, "how_its_cells_were_made": "The learned potential PET-MAD-S 1.6 cooled 6 melts of about 100 atoms (starting temperature 4400 to 4500 K) at 120 K/ps, with its pressure corrected to DFT's, to 45% of their starting temperature, and then to 300 K in a few ps. VASP, in r²SCAN at one k-point, without spin, then relaxed each glass's atoms and volume at 0 K. So fast a quench leaves more disorder than a real glass has, and the composition may really crystallise or unmix.", "cell": "Number 3 of 6. One cell's values scatter about the glass's.", "atoms_in_the_cell": {"B": 12, "Ni": 50, "W": 38}, "structure": {"method": "A learned potential's quench, relaxed in r²SCAN by VASP.", "cubic_cell_side_angstrom": 10.668, "positions_angstrom": {"B": [[2.18, 3.61, 0.91], [3.83, 0.07, 0.13], [8.21, 4.72, 2.09], [0.58, 0.14, 8.12], [7.98, 4.56, 6.4], [3.59, 4.08, 6.24], [9.2, 7.45, 0.27], [4.84, 5.74, 6.23], [2.12, 6.09, 9.33], [8.41, 2.52, 9.72], [0.94, 4.47, 4.4], [9.82, 10.31, 0.43]], "Ni": [[5.44, 1.31, 0.6], [8.32, 0.96, 0.77], [0.98, 2.16, 8.25], [4.17, 8.56, 4.04], [3.18, 8.76, 0.88], [0.08, 0.85, 1.73], [6.72, 0.52, 2.3], [1.7, 8.0, 9.76], [5.72, 6.75, 4.45], [3.69, 9.24, 9.26], [6.13, 9.0, 5.65], [9.93, 2.18, 3.87], [6.19, 5.96, 0.07], [9.71, 3.9, 5.35], [5.65, 6.2, 8.32], [1.07, 2.31, 0.02], [8.74, 5.48, 0.34], [10.16, 3.76, 9.29], [1.89, 9.25, 7.72], [9.0, 10.17, 2.75], [9.27, 0.38, 7.54], [4.71, 4.37, 4.64], [9.42, 7.39, 7.3], [9.95, 1.1, 9.66], [3.52, 2.26, 10.28], [5.01, 0.49, 9.03], [2.29, 6.41, 0.84], [0.05, 8.64, 3.62], [2.11, 4.16, 9.54], [2.11, 7.31, 3.08], [4.44, 10.31, 2.26], [2.05, 9.76, 2.65], [7.79, 7.42, 9.37], [2.67, 0.58, 8.63], [8.25, 9.11, 0.67], [8.02, 9.17, 7.05], [3.29, 0.42, 4.3], [10.58, 1.76, 6.1], [0.56, 4.84, 0.79], [4.96, 4.15, 9.36], [6.48, 2.31, 9.03], [1.94, 0.7, 6.37], [9.8, 6.76, 2.31], [3.39, 5.38, 7.86], [9.76, 5.13, 7.32], [4.64, 7.0, 1.89], [4.56, 2.11, 5.64], [1.02, 2.98, 2.48], [10.05, 4.56, 3.06], [5.8, 0.45, 4.5]], "W": [[10.48, 6.28, 9.43], [7.01, 2.78, 5.08], [5.94, 8.85, 8.3], [4.98, 2.36, 2.98], [7.55, 10.62, 9.38], [7.69, 4.76, 8.85], [2.65, 4.81, 2.82], [0.39, 8.5, 1.18], [4.13, 7.75, 6.8], [2.36, 2.78, 4.72], [9.98, 9.03, 9.17], [1.31, 4.11, 6.71], [5.87, 3.92, 7.03], [6.62, 0.81, 6.93], [6.0, 4.87, 2.69], [10.51, 9.41, 6.24], [3.56, 2.62, 7.87], [6.88, 3.48, 0.52], [4.25, 4.35, 0.9], [6.48, 9.06, 3.18], [7.91, 2.59, 2.81], [8.64, 2.67, 7.44], [2.73, 5.97, 5.24], [7.38, 7.04, 1.94], [8.46, 8.02, 4.56], [5.72, 9.13, 0.4], [0.67, 0.34, 4.14], [9.56, 3.08, 0.95], [8.03, 5.43, 4.3], [0.07, 6.47, 4.97], [2.08, 8.84, 5.17], [2.79, 1.46, 1.89], [7.17, 6.73, 6.57], [4.11, 6.98, 9.98], [8.44, 0.21, 5.03], [4.18, 10.41, 6.58], [1.29, 6.92, 7.35], [1.46, 10.46, 10.51]]}}, "density": {"method": "The volume that VASP's r²SCAN gave after the learned potential's quench.", "known_error": "Against 31 measured amorphous metals it was 3% high on average, and its root-mean-square error in a change was 9%.", "g_per_cm3": 13.7}, "resistivity": {"method": "Calculated by the Kubo–Greenwood formula, in r²SCAN without spin, by our plane-wave PAW DFT code, at 500 eV on a shifted 3×3×3 mesh. The formula's delta function is broadened to a half-width of 0.1 eV at 1/e of its height. The conductivity is averaged over the axes. The structure is VASP's relaxed one, with no thermal motion, so the temperature enters only by the Fermi function. Spin–orbit coupling, localisation beyond the cell, and a real sample's impurities, voids and surfaces are left out.", "known_error": "It narrowly missed our bar on 93 measured amorphous metals with under 40% of Mn, Fe and Co. It was about 10% low on average, and the root-mean-square error of the logarithm was 26% (32% among films), against 53% for one constant. By a split made afterwards, the 71 that are based on transition metals give 21% against 28%, with 83% of clearly different pairs in the right order, where our bar is 85%. All ten that measure over 300 µΩ cm came out at 0.4 to 0.7 of that. Only one of the 93 held nitrogen, and none was a boride or phosphide of an early transition metal.", "at_300_k_microohm_cm": 140.0, "at_other_broadenings_microohm_cm": {"0.05 eV": 142.0, "0.2 eV": 144.0, "0.4 eV": 140.0}, "notes_on_the_results": {"cautions": ["Among the checked alloys that were calculated at 100 to 200 µΩ cm, one constant did as well as this method (22%), so a small difference from another such alloy may not be real."]}}, "density_of_states": {"method": "Our sums over the same levels, in r²SCAN without spin, by our plane-wave PAW DFT code, each broadened by exp(−x²/s²) with s = 0.15 eV, and counting both spins.", "known_error": "It wasn't checked against measurements. A measured Sommerfeld coefficient is larger than the bare one, by the electrons' coupling to vibrations and spins.", "at_the_fermi_level_per_ev_and_atom": 0.74}, "run_times": ["r²SCAN ground state and Kubo–Greenwood sums in our DFT code (100 atoms): 218 s on 16 vCPUs (AMD EPYC)."]}